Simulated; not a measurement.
{"formula": "TlPt(SO4)2", "space_group": "C2/m", "property": "effective masses", "method": {"name": "r²SCAN without spin–orbit coupling or phonons, as the bare bands' conductivity masses, averaged over each edge's carriers at 300 K", "program": "The DFT code and BoltzTraP2 26.3.1"}, "notes": ["A carrier's mass is the harmonic mean over directions.", "The distance to the next band is the least at one k-point, among the states within 0.1 eV of the edge.", "Spin–orbit coupling on its heavy atoms can change the masses markedly.", "The moments are held in their order, which a real crystal may have lost at 300 K. Another order, even of nearly the same energy, can halve or double a heavy mass.", "Values are capped at 50 mₑ. A heavier mass is only rough, and the interpolation's noise can make it far too light.", "The remaining notes are on the crystal's structure and ground state.", "The magnetic orders were compared without spin–orbit coupling, which is strong on Pt, and can change which is lowest.", "r²SCAN can choose the wrong magnetic order, or give one to a crystal that really has none."], "caution": "Some of these results are doubtful; see the notes after them.", "structure": {"cell": {"a": 8.505, "b": 5.124, "c": 8.303, "beta": 92.19}, "sites": [["Tl", "2a", 0, 0, 0], ["Pt", "2c", 0, 0, 0.5], ["S", "4i", 0.3816, 0, 0.6908], ["O", "4i", 0.2709, 0, 0.5536], ["O", "4i", 0.3189, 0, 0.8506], ["O", "8j", 0.0105, 0.2627, 0.3181]], "relaxed_in": "r²SCAN", "starting_structure": "a calculated one from the Alexandria database"}, "values": {"electron_mass_mₑ": 6.1, "electron_masses_by_direction_mₑ": {"along b": 3.9, "at 5° from the normal to the bc plane": 5.5, "at 5° from c": 18}, "electron_density_of_states_mass_mₑ": 4.5, "effective_density_of_conduction_states_at_300_K_per_cm3": 2.4e+20, "distance_to_the_next_conduction_band_of_its_spin_eV": 0.33, "hole_mass_mₑ": 10, "hole_masses_by_direction_mₑ": {"along b": 4.4, "along a": 17, "normal to the ab plane": "over 50"}, "hole_density_of_states_mass_mₑ": 9.9, "effective_density_of_valence_states_at_300_K_per_cm3": 7.8e+20, "distance_to_the_next_valence_band_of_its_spin_eV": 0.05}, "ground_state": {"method": "r²SCAN", "program": "dft", "energy_above_hull_meV_per_atom": 15, "magnetic_order": "antiferromagnetic"}, "notes_on_the_results": {"notes": ["Holes: 4.36 mₑ along b, 16.6 along a and over 160 normal to the ab plane, with a harmonic mean of 10.1. Their density-of-states mass, with all bands and valleys, is 9.87 mₑ. At the edge's own wavevector, the next band of its spin lies 0.11 eV lower. Among the states within 0.1 eV of the edge, that vertical distance falls to about 0.05 eV.", "The gap of these bands, 1.45 eV, is well under HSE06's, 2.77, so their edges may be other states than the real ones, or have other shapes.", "The magnetic cell is twice as large as the crystal's primitive cell. That folds the bands, so the next band can be the same one, brought from another wavevector.", "The remaining notes are on the crystal's structure and ground state.", "Without a U, the gap in r²SCAN of a compound with moments on an open d shell can be several times too narrow."], "on_the_method": {"known_error": "We have no test on magnets or on bands as narrow as its electrons' and holes', whose masses depend strongly on the functional, and whose real carriers often hop as small polarons."}}, "run_times": {"this_property": ["r²SCAN single point with band energies, 6 runs (24 atoms, 120 k-points, spin-polarised): from 12 s (bands at 1 k-point) to 96 s (bands at 320 k-points) on 16 vCPUs, summing to 4.2 min.", "BoltzTraP2, band interpolation and Boltzmann transport (24 atoms, 10 bands, 480 irreducible k-points): 9 s on 4 vCPUs (Intel Xeon).", "Together these used 68 vCPU-minutes."]}}